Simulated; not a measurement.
{"formula": "CuMnF6", "space_group": "P-1", "property": "orbital make-up of the electronic states", "method": {"name": "r²SCAN+U (U = 3 eV on Cu and 1.7 eV on Mn), with Löwdin's projections of the states", "program": "our DFT code", "known_error": "In our tests on eleven compounds of Cr to Ni, VASP's U, which acts on other orbitals than our DFT code's, gave the d states 1 to 9 points more of the valence edge, in one made the lowest empty state another band's, and moved the d states' centre up by up to 0.4 eV and the anion's p down by up to 0.6 in the five where those were compared, while another choice of orbitals often changes a share by 10 to 60% of itself."}, "notes": ["Our DFT code projects the states on free atoms' orbitals, made orthogonal by Löwdin's method, and our own script averages over energy, so counts and shares are approximate.", "A shell's centre is the mean energy of the middle 80% of its filled states, over all its element's atoms, and its marks are the means around their 10% and 90% points. Its count includes its share of the bonds, so a formally empty shell has one too.", "What a shell has below the lowest energy that is counted, as in the 2s bands of N, O and F, is left out, so its count can be short.", "Energies are from the valence-band top, and states are counted down to −12 eV. A shell may have gaps between its marks, so its centre is a mean and needn't be a level. Weight in a distant band can pull a mark far out, and the centre too.", "The U lowers the filled states of the shell that it acts on and raises the empty ones, so these figures depend on its size.", "The shares of the highest filled and the lowest empty state are means over any states that are degenerate with them. Those within 0.3 eV can differ, since a flatter band nearby can outweigh that state.", "The rest of the states lies in shells that aren't named, such as most elements' outer s, or in no orbital, as between the atoms. Most metals' empty p shells aren't projected on, so their neighbours' counts and shares take in part of that weight.", "The remaining notes are on the crystal's structure and ground state.", "In our tests on five chlorides and bromides, the gap in r²SCAN with a U was up to 1.5 eV too narrow. We have tested no fluoride, whose gap may be several eV too narrow.", "r²SCAN+U can choose the wrong magnetic order, or give one to a crystal that really has none.", "Where Cu is beyond divalent, the gap and the moments can be false: r²SCAN with a U gave both to LaCuO₃, whose films are paramagnetic metals (Wang et al., arXiv:2504.07369, 2025).", "With a U, an order of the d orbitals can distort a crystal far more than it really does."], "caution": "The crystal's structure or ground state is in some doubt; see the notes after the results.", "values": {"filled_shells": {"Cu 3d": {"electrons_per_atom": 9.0, "centre_eV": -3.0, "lower_mark_eV": -5.3, "upper_mark_eV": -0.8}, "Mn 3d": {"electrons_per_atom": 4.6, "centre_eV": -4.24, "lower_mark_eV": -5.8, "upper_mark_eV": -1.2}, "F 2p": {"electrons_per_atom": 5.6, "centre_eV": -2.98, "lower_mark_eV": -5.4, "upper_mark_eV": -1.3}}, "shares_within_0.3_eV_of_the_valence_band_top_percent": {"Cu 3d": 51, "F 2p": 41, "Mn 3d": 5, "the rest": 2}, "shares_within_0.3_eV_of_the_conduction_band_bottom_percent": {"Cu 3d": 38, "Mn 3d": 36, "F 2p": 21, "the rest": 5}, "shares_of_the_highest_filled_state_percent": {"Cu 3d": 57, "F 2p": 41, "the rest": 2}, "shares_of_the_lowest_empty_state_percent": {"Cu 3d": 48, "Mn 3d": 31, "F 2p": 16, "the rest": 6}}, "structure": {"cell": {"a": 4.865, "b": 4.902, "c": 5.193, "alpha": 91.98, "beta": 116.09, "gamma": 119.06}, "sites": [["Cu", "1a", 0, 0, 0], ["Mn", "1g", 0, 0.5, 0.5], ["F", "2i", 0.1294, 0.8732, 0.7444], ["F", "2i", 0.1354, 0.7313, 0.2671], ["F", "2i", 0.4622, 0.6007, 0.7344]], "relaxed_in": "r²SCAN+U (U = 3 eV on Cu and 1.7 eV on Mn)", "starting_structure": "a calculated one from the Alexandria database"}, "ground_state": {"method": "r²SCAN+U", "program": "our DFT code", "energy_above_hull_meV_per_atom": 0, "magnetic_order": "antiferromagnetic"}, "notes_on_the_results": {"notes": ["The remaining notes are on the crystal's structure and ground state.", "The crystal's relaxation began in space group R-3 with 8 atoms in the primitive cell, and didn't keep that symmetry.", "In rougher runs, whose k-points may differ, another magnetic order has nearly the lowest one's energy, and a gap in r²SCAN+U that is about 0.4 eV narrower.", "The electrons with a U may settle in several states, and this is the lowest that a search found in this cell."]}, "run_times": {"this_property": ["Our DFT code, r²SCAN+U single point with density of states (16 atoms, 100 k-points, 968-point k-mesh for the density of states, spin-polarised): 49 s on 16 vCPUs (AMD EPYC)."]}}